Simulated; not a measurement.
{"formula": "LaRuIr2Ga4", "space_group": "R-3m", "property": "relaxed structure and formation energy", "method": {"name": "r²SCAN", "program": "dft", "known_error": "On alloys and other crystals with few anions or none in our tests, it missed measured formation enthalpies by 0.05 eV per atom and volumes by 1.5% on average. Its competing phases and elements may have used any of our builds. Put on one zero, their energies agreed within 0.13 meV per atom in nine of ten, but about one magnetic run in fifty ended in another state."}, "notes": ["A learned potential took the relaxation's first steps, and DFT finished it. No distortion of lower symmetry was looked for, except any that an order of spins or orbitals brings, so the crystal may be unstable against one.", "The values with spin–orbit coupling rest on a further run, with no atom moved. All the others leave it out.", "The hull is built from a list of measured and predicted phases of these elements, in the same method. Most of those were relaxed by a learned potential and then loosely by DFT, which in a few left the potential's cell as it was.", "In our tests the cohesive energies of 22 transition metals missed by 0.4 eV per atom on average, and a compound carries its elements' errors in proportion.", "The states at the Fermi level are averaged over about 0.1 eV.", "A label such as Ga1 counts that element's sites, in the structure's order.", "The formation energy is relative to double hcp La, hcp Ru, fcc Ir and α-Ga.", "Our list of phases has no other structure of this formula, so none was compared."], "values": {"formation_energy_eV_per_atom": -0.602, "energy_above_hull_meV_per_atom": 77, "cohesive_energy_eV_per_atom": 5.08, "band_gap_eV": 0.0, "states_at_fermi_level_per_eV_per_atom": 0.36, "unenhanced_sommerfeld_coefficient_mJ_per_K2_per_mol_of_atoms": 0.86, "density_g_per_cm3": 10.85, "volume_Å3_per_atom": 17.28, "magnetic_order": "none", "formation_energy_with_spin_orbit_eV_per_atom": -0.593, "band_gap_with_spin_orbit_eV": 0.0, "states_at_fermi_level_with_spin_orbit_per_eV_per_atom": 0.38, "dimensions_of_bonding": 3, "is_polar": false, "nearest_neighbours_Å": {"Ru–Ga": 2.51, "Ir–Ga": 2.54, "La–Ga": 3.12}, "neighbours": {"La": "6 Ga at 3.12 Å and 6 Ir at 3.60 Å [2 more Ga at 3.57 Å]", "Ru": "8 Ga (2 at 2.51 and 6 at 2.60 Å) and 6 Ir at 3.04 Å", "Ir": "7 Ga (3 at 2.54, 3 at 2.62 and 1 at 2.69 Å), 3 Ru at 3.04 Å and 3 La at 3.60 Å", "Ga1": "3 Ru at 2.60 Å, 4 Ir (3 at 2.62 and 1 at 2.69 Å) and 6 Ga (3 at 2.94 and 3 at 3.01 Å)", "Ga2": "1 Ru at 2.51 Å, 3 Ir at 2.54 Å, 3 Ga at 2.94 Å and 3 La at 3.12 Å"}, "lowest_mixture_of_other_formulas": [{"formula": "LaIr2Ga2", "space_group": "P4/nmm", "share_of_atoms": 0.625, "formation_energy_eV_per_atom": -0.823, "structure_is_from": "OQMD"}, {"formula": "RuGa2", "space_group": "Fddd", "share_of_atoms": 0.375, "formation_energy_eV_per_atom": -0.439, "structure_is_from": "the Materials Project"}], "energy_above_that_mixture_meV_per_atom": 77}, "structure": {"cell": {"a": 4.234, "c": 26.716}, "sites": [["La", "3a", 0, 0, 0], ["Ru", "3b", 0, 0, 0.5], ["Ir", "6c", 0, 0, 0.2345], ["Ga", "6c", 0, 0, 0.1337], ["Ga", "6c", 0, 0, 0.406]], "relaxed_in": "r²SCAN", "before_relaxation": {"source": "a calculated one from the Alexandria database", "space_group": "R-3m", "cell": {"a": 4.276, "c": 26.687}, "sites": [["La", "3a", 0, 0, 0], ["Ru", "3b", 0, 0, 0.5], ["Ir", "6c", 0, 0, 0.2351], ["Ga", "6c", 0, 0, 0.133], ["Ga", "6c", 0, 0, 0.4044]]}}, "notes_on_the_results": {"notes": ["No lower state came from starting with parallel or opposed spins."]}, "run_times": {"relaxation_and_ground_state": ["The learned potential PET-MAD, first guess at the structure, which DFT may not use (8 atoms): 12 s on 4 vCPUs (AMD EPYC).", "r²SCAN single point, 7 runs (8 atoms): from 6 s (392 k-points, light settings) to 16 s (338 k-points, spin-polarised, light settings) on 4 vCPUs (AMD EPYC), summing to 77 s.", "r²SCAN single point, 3 runs (16 atoms, spin-polarised, light settings): from 11 s (169 k-points) to 26 s (196 k-points) on 16 vCPUs (AMD EPYC), summing to 59 s.", "r²SCAN relaxation (8 atoms, 338 k-points, 4 steps): 8 s on 16 vCPUs (AMD EPYC).", "r²SCAN single point with band energies (8 atoms, 392 k-points, bands at 180 k-points): 9 s on 16 vCPUs (AMD EPYC).", "r²SCAN single point with density of states (8 atoms, 196 k-points, 1,568-point k-mesh for the density of states): 15 s on 4 vCPUs (AMD EPYC).", "r²SCAN+SOC single point with density of states (8 atoms, 196 k-points, 1,568-point k-mesh for the density of states): 23 s on 16 vCPUs (AMD EPYC).", "Together these used 33 vCPU-minutes."]}}